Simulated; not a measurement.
{"formula": "Ba4Ag2Au5", "space_group": "P2/m", "property": "orbital make-up of the electronic states", "method": {"name": "r²SCAN, with Löwdin's projections of the states", "program": "our DFT code", "known_error": "In our tests on 61 crystals, our DFT code and VASP agreed within 0.05 eV on a centre and 1 point on a share nine times in ten, but another choice of orbitals often changes a share by 10 to 60% of itself, and typically moves a centre by 0.1 eV, or by 0.3 for an early metal's d and 0.7 for a metal's p."}, "notes": ["Our DFT code projects the states on free atoms' orbitals, made orthogonal by Löwdin's method, and our own script averages over energy, so counts and shares are approximate.", "A shell's centre is the mean energy of the middle 80% of its filled states, over all its element's atoms, and its marks are the means around their 10% and 90% points. Its count includes its share of the bonds, so a formally empty shell has one too.", "Energies are from the Fermi level, and states are counted down to −12 eV, or −17 for Ba 5p. A shell may have gaps between its marks, so its centre is a mean and needn't be a level. Weight in a distant band can pull a mark far out, and the centre too.", "Densities of states are of both spins, and are converged to about 5%, except beside narrow peaks and in dips. Those at the Fermi level are averaged over about 0.1 eV, so beside a steep edge they take in its tail.", "The empty d shell of Ba is projected on for the shares, and not for the counts.", "The d shell of Ba is wide enough to take in part of the neighbours' states, so its weight at the Fermi level can be too high.", "These states are calculated without spin–orbit coupling, which would split Au 5d and Ba 5p."], "caution": "Some of these results are doubtful; see the notes after them.", "structure": {"cell": {"a": 8.252, "b": 4.247, "c": 9.466, "beta": 92.68}, "sites": [["Ba", "2m", 0.2263, 0, 0.3559], ["Ba", "2m", 0.2617, 0, 0.8699], ["Ag", "2n", 0.4274, 0.5, 0.6239], ["Au", "1b", 0, 0.5, 0], ["Au", "2n", 0.0944, 0.5, 0.627], ["Au", "2n", 0.3982, 0.5, 0.1202]], "relaxed_in": "r²SCAN", "starting_structure": "a calculated one from the Alexandria database"}, "values": {"filled_shells": {"Ba 5p": {"electrons_per_atom": 6.0, "centre_eV": -14.16, "lower_mark_eV": -14.4, "upper_mark_eV": -13.9}, "Ag 4d": {"electrons_per_atom": 9.9, "centre_eV": -4.92, "lower_mark_eV": -5.8, "upper_mark_eV": -3.8}, "Au 5d": {"electrons_per_atom": 9.8, "centre_eV": -4.42, "lower_mark_eV": -5.4, "upper_mark_eV": -3.6}}, "states_at_the_fermi_level_per_eV_per_atom": 0.29, "mean_states_per_eV_per_atom_in_ranges_from_the_fermi_level": {"−1.5 to 0 eV": 0.23, "−0.3 to 0 eV": 0.24, "0 to 0.3 eV": 0.43, "0 to 1.5 eV": 0.67}, "shares_at_the_fermi_level_percent": {"Ba 5d": 51, "Au 5d": 4, "Ag 4d": 1, "the rest": 44}, "states_at_the_fermi_level_per_eV_per_atom_of_its_element": {"Ba 5d": 0.41, "Ag 4d": 0.019, "Au 5d": 0.023}}, "ground_state": {"method": "r²SCAN", "program": "our DFT code", "energy_above_hull_meV_per_atom": 47, "magnetic_order": "none"}, "notes_on_the_results": {"notes": ["Within 1.5 eV of the Fermi level the density of states, per eV and atom and averaged over about 0.1 eV, is highest (0.95) at the upper end of that range. Within 1.5 eV of the Fermi level it is lowest (0.10) at −1.10 eV.", "The rest of the states lies in shells that aren't named, such as most elements' outer s, or in no orbital, as between the atoms. At the Fermi level it is so large that the named shells are a poor description. Most metals' empty p shells aren't projected on, so their neighbours' counts and shares take in part of that weight."]}, "run_times": {"this_property": ["Our DFT code, r²SCAN single point with density of states, 2 runs (11 atoms, 180 k-points, 896-point k-mesh for the density of states): 32 to 97 s each on 16 vCPUs.", "Of these, the runs added for the analysis of the shells (methods run: r²SCAN) used 8.5 vCPU-minutes.", "Of these, the runs added for the analysis of the Fermi level (methods run: r²SCAN) used 26 vCPU-minutes.", "A calculation may also rest on runs that weren't added for it."]}}